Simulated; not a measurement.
{"formula": "Na3Nd2PaTe6", "space_group": "C2/m", "property": "magnetic ground state among collinear orders", "method": {"name": "r²SCAN+rVV10", "program": "our DFT code", "known_error": "On compounds of Ce, Yb and the actinides in our tests, it told rightly whether a magnet has a net moment or is an antiferromagnet in 29 of 41, and gave moments to 30 of 43 that have no magnetic order. Its competing phases and elements may have used any of our builds. Put on one zero, their energies agreed within 0.13 meV per atom in nine of ten, but about one magnetic run in fifty ended in another state."}, "notes": ["The moments are spins alone, and a site's is that within a sphere whose radius is about 0.4 of its atom's shortest bond.", "The values with spin–orbit coupling rest on a further run, with no atom moved and the spins started along c. All the others leave it out. That run, and the one without it on the same k-points, are VASP's in r²SCAN, since our DFT code can't add it with our PAW files that hold 4f electrons in the core. VASP's hold them there too.", "The polarisation is averaged over about 0.1 eV.", "Few compounds of Pa have been made, so a missing competing phase is likelier than usual.", "Nd is calculated as trivalent, with its 4f electrons held in the core, so their moment and levels are left out. Its PAW file is pslibrary's, regenerated with an added f projector that was set by agreement with VASP.", "A partly filled 5f shell has several states in r²SCAN, and a calculation can end in one that is up to 0.1 eV per atom above the lowest, with another gap and another ranking of the magnetic orders. In our tests, r²SCAN's volumes for metals with moments on uranium, plutonium or americium ran from 6% too small to 15% too large.", "The ground state's values with spin–orbit coupling are our DFT code's without it, plus the changes that VASP finds in r²SCAN, since our DFT code can't add it with our PAW files that hold 4f electrons in the core.", "r²SCAN+rVV10 can give a metal moments that are too large, or that the real one lacks, and can choose the wrong order."], "caution": "Some of these results are doubtful; see the notes after them.", "structure": {"cell": {"a": 7.755, "b": 13.44, "c": 7.894, "beta": 109.13}, "sites": [["Na", "2a", 0, 0, 0], ["Na", "4g", 0, 0.3315, 0], ["Nd", "4h", 0, 0.1661, 0.5], ["Pa", "2d", 0, 0.5, 0.5], ["Te", "4i", 0.2531, 0, 0.7442], ["Te", "8j", 0.2456, 0.3355, 0.7443]], "relaxed_in": "r²SCAN+rVV10", "starting_structure": "a calculated one from the Alexandria database"}, "values": {"magnetic_order_without_4f_moments": "ferromagnetic", "kind_of_order_is_decided_in_this_method": false, "net_moment_without_4f_moments_μB_per_formula_unit": 1.77, "magnetisation_without_4f_moments_T": 0.053, "site_moments_without_4f_moments_μB": {"Nd": 0.06, "Pa": 1.36}, "spin_polarisation_at_fermi_level_percent_without_4f_moments": 68, "with_spin_orbit": {"sizes_of_spin_moments_without_4f_moments_μB": {"Pa": 0.97}, "net_spin_moment_without_4f_moments_μB_per_formula_unit": 1.5}, "without_it_on_the_same_k_points": {"sizes_of_spin_moments_without_4f_moments_μB": {"Pa": 1.41}, "net_spin_moment_without_4f_moments_μB_per_formula_unit": 1.91}, "list_of_orders_from_another_structure_or_filling": [{"order": "spins opposed in half of the Pa–Pa pairs at 7.75 Å and none at 7.90 Å", "energy_meV_per_magnetic_atom": -42}, {"order": "spins opposed in all of the Pa–Pa pairs at 7.75 Å and none at 7.90 Å", "energy_meV_per_magnetic_atom": -40}, {"order": "spins opposed in half of the Pa–Pa pairs at 7.75 Å and all at 7.90 Å", "energy_meV_per_magnetic_atom": -40}, {"order": "spins opposed in none of the Pa–Pa pairs at 7.75 Å and all at 7.90 Å", "energy_meV_per_magnetic_atom": -6.5}, {"order": "parallel spins", "energy_meV_per_magnetic_atom": 0}]}, "ground_state": {"method": "r²SCAN+rVV10", "program": "our DFT code", "energy_above_hull_meV_per_atom": 15}, "notes_on_the_results": {"notes": ["By their coarse meshes of k-points, the list's energies can be several meV off.", "The moments on protactinium are the spins alone, without the orbital moment, which opposes the spin and is usually as large or larger. The real moments on protactinium, and their order, may be quite different, and in many such metals they vanish.", "The magnetic order is undecided, since the lowest states are too close to rank with confidence. One of them has opposed spins and no net moment, and the values are for another.", "This is the lowest state found from seven collinear starts. The list's distances and energies, per Pa, are from rougher runs with fewer k-points, on the structure to which parallel spins first relaxed. With the two compared states relaxed and with the full k-points, the best other state lies 2.9 meV per Pa higher. The list leaves out further states, from +5.4 up.", "Parallel spins gain 46 meV per Pa by a distortion that changes the crystal's symmetry, to which an opposed order led, and the comparison allows for that. Much of that gain may come from another filling of the f orbitals, and not from the atoms' moves.", "The list is from before parallel spins gained 46 meV per Pa, so its differences hold much of that gain, and aren't couplings of the spins.", "It isn't a half-metal: the minority spin has a gap of 1.59 eV, but the Fermi level lies 0.21 eV above it. DFT can miss strong correlation in the 5f bands of protactinium, so the real states at the Fermi level may be quite different.", "Spin–orbit coupling takes the ground state's density of states at the Fermi level from 0.51 to 0.62 per eV per atom."]}}